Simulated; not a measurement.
{"formula": "SiO2", "space_group": "Cmcm", "property": "relaxed structure and formation energy", "method": {"name": "r²SCAN", "program": "dft", "known_error": "On oxides and halides in our tests, it missed measured formation enthalpies by 0.07 eV per atom and volumes by 1% on average. Its competing phases and elements may have used one too. Put on one zero, their energies agreed within 0.13 meV per atom in nine of ten, but about one magnetic run in fifty ended in another state."}, "notes": ["A learned potential took the relaxation's first steps, and DFT finished it. No distortion of lower symmetry was looked for, except any that an order of spins or orbitals brings, so the crystal may be unstable against one.", "The hull is built from a list of measured and predicted phases of these elements, in the same method. Most of those were relaxed by a learned potential and then loosely by DFT, which in a few left the potential's cell as it was.", "A label such as Si1 counts that element's sites, in the structure's order.", "The formation energy is relative to diamond Si and O₂ molecules.", "The gap in r²SCAN is typically 20 to 30% too narrow, by our tests."], "values": {"formation_energy_eV_per_atom": -3.001, "energy_above_hull_meV_per_atom": 20, "cohesive_energy_eV_per_atom": 6.45, "band_gap_eV": 6.17, "gap_is_direct": true, "least_direct_gap_eV": 6.17, "density_g_per_cm3": 1.83, "volume_Å3_per_atom": 18.15, "magnetic_order": "none", "dimensions_of_bonding": 3, "is_polar": false, "nearest_neighbours_Å": {"Si–O": 1.6}, "neighbours": {"Si1, Si2, Si3 and Si4": "4 O at 1.60 to 1.61 Å [SiO₄ tetrahedron]", "O1, O3, O5 and O6": "2 Si at 1.60 to 1.61 Å (157 to 180° apart)", "O2 and O4": "2 Si at 1.60 to 1.61 Å (149 to 155° apart)"}, "shortest_distances_of_other_pairs_Å": {"Si–Si": 3.1}, "lowest_mixture_of_other_formulas": [{"formula": "Si6O13", "space_group": "C2/m", "share_of_atoms": 0.745, "formation_energy_eV_per_atom": -2.693, "structure_is_from": "the Materials Project"}, {"formula": "Si5O8", "space_group": "P1", "share_of_atoms": 0.255, "formation_energy_eV_per_atom": -2.453, "structure_is_from": "the Materials Project"}], "energy_above_that_mixture_meV_per_atom": -369}, "measured": ["Measured on SiO2 (amorphous, fused silica): band gap 9.0 eV (298 K).", "Measured on SiO2 (phase not stated): band gap 9.2 eV.", "Measured on SiO2 (phase not stated): cohesive energy 433 kcal/mol.", "Measured on SiO2 (phase not stated): cohesive energy 6.416 eV per atom (atomisation enthalpy).", "Measured on SiO2 (phase not stated): cohesive energy 6.25 eV per atom (from heats of formation and atomization).", "Measured on SiO2 (amorphous, fused quartz): density 2200 kg/m³ (298 K).", "Measured on SiO2 (hexagonal quartz-like): density 2.65 g/cm³.", "Measured on SiO2 (amorphous, fused quartz fiber): density 2.2 g/cm³.", "Measured on SiO2 (phase not stated): formation enthalpy -908.3 kJ/mol (298 K).", "Measured on SiO2 (alpha, P3121): formation enthalpy -910.94 kJ/mol (298 K).", "Measured on SiO2 (alpha quartz, P3121): formation enthalpy -910.94 kJ/mol.", "Measured on SiO2 (P42/mnm): optical gap 8.75 eV (single crystal, 290 K, optical absorption threshold).", "Measured on SiO2 (P3221): volume 12.55 Å³/atom (diffraction).", "Measured on SiO2 (P3121): volume 12.58 Å³/atom (diffraction).", "Measured on SiO2 (P3221): volume 12.54 Å³/atom (diffraction)."], "structure": {"cell": {"a": 14.033, "b": 17.789, "c": 5.235}, "sites": [["Si", "4c", 0, 0.1221, 0.25], ["Si", "4c", 0, 0.7731, 0.25], ["Si", "8g", 0.2044, 0.0483, 0.25], ["Si", "8g", 0.2063, 0.7108, 0.25], ["O", "8d", 0.25, 0.25, 0], ["O", "8e", 0.2296, 0, 0], ["O", "8f", 0, 0.1743, 0.5002], ["O", "8g", 0.0923, 0.7197, 0.25], ["O", "8g", 0.0925, 0.0689, 0.25], ["O", "8g", 0.2312, 0.6229, 0.25]], "relaxed_in": "r²SCAN", "before_relaxation": {"source": "a calculated one from the Materials Project", "space_group": "Cmcm", "cell": {"a": 14.017, "b": 17.785, "c": 5.235}, "sites": [["Si", "4c", 0, 0.1213, 0.25], ["Si", "4c", 0, 0.7739, 0.25], ["Si", "8g", 0.2049, 0.0482, 0.25], ["Si", "8g", 0.2062, 0.7109, 0.25], ["O", "8d", 0.25, 0.25, 0], ["O", "8e", 0.2305, 0, 0], ["O", "8f", 0, 0.1735, 0.5003], ["O", "8g", 0.0922, 0.7203, 0.25], ["O", "8g", 0.0927, 0.0682, 0.25], ["O", "8g", 0.2312, 0.6231, 0.25]]}}, "notes_on_the_results": {"notes": ["Through its 4 O, each Si shares corners with 4 Si (Si–O–Si 149 to 180°).", "The crystal lies 20 meV per atom above another structure of this formula, a measured one (COD 9005017) in space group P3_221. That structure has a formation energy of −3.021 eV per atom and 12.6 Å³ per atom, and is listed with 9 atoms in its primitive cell. On its own mesh of k-points, that structure's gap is 6.6 eV in r²SCAN.", "No moments survive from a start with parallel spins.", "The band gap is direct, at Γ. The valence bands are as high at the zone-boundary point k = (0, 1, 0), to within 0.01 eV. Here k is in the reciprocal axes of the conventional cell."]}, "run_times": {"relaxation_and_ground_state": ["The learned potential PET-MAD, first guess at the structure, which DFT may not use (36 atoms): 15 s on 4 vCPUs (AMD EPYC).", "r²SCAN single point, 2 runs (36 atoms): 12 s (16 k-points, spin-polarised) and 12 s (72 k-points) on 16 vCPUs (AMD EPYC).", "r²SCAN relaxation (36 atoms, 16 k-points, 4 steps): 13 s on 16 vCPUs (AMD EPYC).", "r²SCAN single point with band energies, 2 runs (36 atoms, 16 k-points): 11 s (bands at 15 k-points) and 20 s (bands at 47 k-points) on 16 vCPUs (AMD EPYC).", "Together these used 19 vCPU-minutes."]}}